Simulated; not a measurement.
{"formula": "MgSnAs2", "space_group": "I-42d", "property": "surface energy and band edges", "of": {"face": "(1 0 1)", "terminations": ["As, with Mg at 0.68 Å, As at 1.35 Å and Sn at 2.03 Å beneath it as cut", "Mg, with As at 0.68 Å and Sn at 1.35 Å beneath it as cut"]}, "method": {"name": "r²SCAN+rVV10 on a slab, with HSE06 for the band edges that are marked so", "program": "dft", "known_error": "We haven't tested such a face's values against measurement."}, "notes": ["The surface stress is rough: in our test on one face of a metal, it went from 0.8 to 1.9 N/m with the mesh and the thickness.", "The cut breaks 7.4 Mg–As (2.61 Å) and 2.5 Sn–As (2.61 Å) bonds per nm², for the two new faces together.", "The slab's two sides differ, so its energy and stress are their means, and any pair of numbers is in the order of the terminations.", "The slab is bare and stoichiometric. A learned potential (PET-OMat) chose its cut and starting positions, from which r²SCAN+rVV10 relaxed it, with its middle held. A reconstruction may have been missed.", "The values leave out spin–orbit coupling."], "caution": "Some of these results are doubtful; see the notes after them.", "values": {"mean_surface_energy_J_per_m2": 0.97, "ionisation_energy_eV": null, "electron_affinity_eV": null, "mean_tensile_surface_stress_averaged_over_directions_N_per_m": 1.7, "outer_atoms_move_out_from_slab_middle_A": [{"As": -0.23}, {"Mg": -0.78}]}, "structure": {"cell": {"a": 6.072, "c": 11.871}, "sites": [["Mg", "4a", 0, 0, 0], ["Sn", "4b", 0, 0, 0.5], ["As", "8d", 0.2499, 0.25, 0.125]], "relaxed_in": "r²SCAN+rVV10", "starting_structure": "a calculated one from the Materials Project", "slab": {"atoms": 32, "thickness_A": 21.6, "surface_cell": {"a": 6.07, "b": 7.33, "gamma": 114.5}}}, "ground_state": {"method": "r²SCAN+rVV10", "program": "dft", "energy_above_hull_meV_per_atom": 0, "magnetic_order": "none"}, "notes_on_the_results": {"notes": ["Once relaxed, the slab seems to have an electric field inside, which tilts its levels from one face to the other. So its levels are unreliable, and aren't given as values.", "Relaxing forms new As–As bonds of 2.65 Å.", "It moves As atoms by up to 1.1 Å, so the values are of a face that has rearranged, and may no longer end as it was cut.", "The slab has no gap, because its faces have states of their own or charge passes between them. Moments or a larger reconstruction could open a gap and lower the energy.", "Another cut of this face gives 0.85 J/m², as the mean of its two sides.", "Another cut of this face gives 0.87 J/m².", "The remaining notes are on the crystal's structure and ground state.", "At its size, the gap in r²SCAN+rVV10 is typically 20 to 40% too narrow, by our tests, and can be under half the real one."]}, "run_times": {"this_property": ["The learned potential PET-OMat, first guess at the structure, which DFT may not use (8 atoms): 9 s on 4 vCPUs (Intel Xeon).", "The learned potential PET-OMat, screening and relaxations of candidate slabs, 3 runs (at most 128 atoms): from 52 s (1 face) to 4.3 min (13 faces) on 16 vCPUs (AMD EPYC), summing to 6.1 min.", "r²SCAN+rVV10 relaxation in a fixed cell, 11 runs (cell with vacuum): from 29 s (24 atoms, 9 k-points, 5 steps) to 3.4 min (64 atoms, 8 k-points, 7 steps) on 16 vCPUs (AMD EPYC), summing to 15 min.", "r²SCAN+rVV10 single point, 7 runs: from 10 s (8 atoms, 54 k-points) to 50 s (16 atoms, 105 k-points) on 4 vCPUs (AMD EPYC), summing to 3.0 min.", "r²SCAN+rVV10 single point, 21 runs: from 16 s (16 atoms, 90 k-points) to 3.7 min (64 atoms, 40 k-points, cell with vacuum) on 16 vCPUs (AMD EPYC), summing to 22 min.", "r²SCAN+rVV10 single point with band energies, 4 runs (cell with vacuum): from 51 s (40 atoms, 9 k-points, bands at 20 k-points) to 2.9 min (64 atoms, 12 k-points, bands at 17 k-points) on 16 vCPUs (AMD EPYC), summing to 8.9 min.", "r²SCAN+rVV10 single point with band energies, 2 runs (8 atoms, bands at 1 k-point): 8 s (75 k-points) and 8 s (32 k-points) on 4 vCPUs (AMD EPYC).", "HSE06 single point with band energies (8 atoms, 75 k-points, bands at 2 k-points): 43 s on 16 vCPUs (Intel Xeon).", "HSE06 single point, 3 runs (cell with vacuum): from 4.8 min (24 atoms, 4 k-points) to 64 min (48 atoms, 6 k-points) on 16 vCPUs (AMD EPYC), summing to 80 min.", "HSE06 single point, 2 runs (48 atoms, 6 k-points, cell with vacuum): 34 to 43 min each on 32 vCPUs (AMD EPYC).", "Together these used 77 vCPU-hours.", "These runs were for 5 cuts of its faces together."]}}